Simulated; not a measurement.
{"formula": "Ba2LaSbO6", "space_group": "Fm-3m", "property": "refractive index and optical absorption", "method": {"name": "r²SCAN by independent particles, moved to HSE06's gap, without excitons, local fields, phonons or spin–orbit coupling", "program": "dft", "known_error": "In our tests on 54 crystals with direct gaps over 1.2 eV, it missed the refractive index measured below the gap by 3% on average, while Abbe numbers were about a quarter too high, and absorption near the edge was often only half the measured."}, "notes": ["If p, d or f levels of Sb form a band edge, spin–orbit coupling mixes them, which can brighten a weak or forbidden transition, though not one that parity forbids. r²SCAN misplaces the f levels of La, so the transitions from or to them are unreliable.", "The remaining notes are on the crystal's structure and ground state.", "The gap in r²SCAN is typically 20 to 30% too narrow, by our tests."], "caution": "The crystal's structure or ground state is in some doubt; see the notes after the results.", "values": {"refractive_index_at_long_wavelengths": 1.94, "electronic_permittivity": 3.77, "refractive_index_at_589_nm": 1.97, "abbe_number": 42, "onset_of_direct_absorption_at_1_per_μm_eV": 6.47, "onset_above_band_gap_eV": 0.65, "onset_of_direct_absorption_at_10_per_μm_eV": 6.68, "direct_absorption_at_589_nm_per_μm": 0, "efficiency_of_an_ideal_solar_cell_0.5_μm_thick_by_direct_absorption_percent": 0.0}, "structure": {"cell": {"a": 8.667}, "sites": [["Ba", "8c", 0.25, 0.25, 0.25], ["La", "4a", 0, 0, 0], ["Sb", "4b", 0.5, 0.5, 0.5], ["O", "24e", 0.2705, 0, 0]], "relaxed_in": "r²SCAN", "starting_structure": "a calculated one from the Open Quantum Materials Database"}, "ground_state": {"method": "r²SCAN", "program": "dft", "energy_above_hull_meV_per_atom": 9, "magnetic_order": "none"}, "notes_on_the_results": {"notes": ["Every transition is moved up by 0.89 eV, which makes the least direct gap 5.83 eV, as in HSE06. That is also its band gap.", "The transition across r²SCAN's least direct gap, at Γ, is forbidden or nearly so: its Kane energy 2|p|²/m is under 0.01 eV. The first transition at that point whose mean Kane energy is 1 eV or more lies 0.73 eV higher.", "Direct absorption that is under 1 per μm, but can still matter in a thick piece, begins at the least direct gap of 5.83 eV.", "Up to 13 eV, the mean ε₂, smoothed by 0.1 eV, has peaks of 7.3 at 7.5 eV, 3.9 at 10.6 eV and 3.6 at 11.5 eV.", "The onsets share the error of HSE06's gap. In our tests on crystals other than halides to which it gave 4 to 6 eV, HSE06 missed 14 measured band gaps by 0.4 eV on average, nearly always too narrow, and 28 edges of absorption by as much, either way.", "The remaining notes are on the crystal's structure and ground state.", "The crystal lies 9 meV per atom above another structure of this formula, one from the Materials Project in space group R-3."]}, "run_times": {"this_property": ["HSE06 single point with band energies (10 atoms, 3×3×3 k-mesh, bands at 4 k-points): 7 s on 16 vCPUs (AMD EPYC).", "r²SCAN single point with independent-particle optics (10 atoms, 5×5×5 k-mesh, 97 bands, k·p interpolation between the k-points): 29 s on 4 vCPUs (AMD EPYC).", "r²SCAN single point with independent-particle optics (10 atoms, 5×5×5 k-mesh, 1 k-point for the optics, 43 empty bands): 7 s on 4 vCPUs (AMD EPYC).", "Together these used 4.3 vCPU-minutes."]}}